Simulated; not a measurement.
{"formula": "MgMnRu2", "space_group": "P4/mmm", "property": "relaxed structure and formation energy", "method": {"name": "r²SCAN", "program": "dft", "known_error": "On magnetic metals in our tests, it missed measured formation enthalpies by 0.08 eV per atom and volumes by 2% on average. Its competing phases and elements may have used any of our builds. Put on one zero, their energies agreed within 0.13 meV per atom in nine of ten, but about one magnetic run in fifty ended in another state."}, "notes": ["A learned potential took the relaxation's first steps, and DFT finished it. No distortion of lower symmetry was looked for, except any that an order of spins or orbitals brings, so the crystal may be unstable against one.", "The hull is built from a list of measured and predicted phases of these elements, in the same method. Most of those were relaxed by a learned potential and then loosely by DFT, which in a few left the potential's cell as it was.", "In our tests the cohesive energies of 22 transition metals missed by 0.4 eV per atom on average, and a compound carries its elements' errors in proportion.", "The states at the Fermi level are averaged over about 0.1 eV.", "The formation energy is relative to hcp Mg, antiferromagnetic δ-Mn (lower in r²SCAN than its usual form) and hcp Ru.", "r²SCAN can give a metal moments that are too large, or that the real one lacks, and can choose the wrong order."], "values": {"formation_energy_eV_per_atom": -0.016, "energy_above_hull_meV_per_atom": 102, "cohesive_energy_eV_per_atom": 4.4, "band_gap_eV": 0.0, "states_at_fermi_level_per_eV_per_atom": 0.5, "unenhanced_sommerfeld_coefficient_mJ_per_K2_per_mol_of_atoms": 1.17, "density_g_per_cm3": 8.28, "volume_Å3_per_atom": 14.11, "magnetic_order": "antiferromagnetic", "kind_of_order_is_decided_in_this_method": true, "net_moment_μB_per_formula_unit": 0.0, "dimensions_of_bonding": 3, "is_polar": false, "nearest_neighbours_Å": {"Mn–Ru": 2.55, "Mg–Ru": 2.73}, "neighbours": {"Mg": "8 Ru at 2.73 Å and 4 Mg at 2.99 Å", "Mn": "8 Ru at 2.55 Å and 4 Mn at 2.99 Å", "Ru": "4 Mn at 2.55 Å, 4 Mg at 2.73 Å and 5 Ru (1 at 2.86 and 4 at 2.99 Å)"}, "shortest_distances_of_other_pairs_Å": {"Mg–Mn": 3.16}, "lowest_mixture_of_other_formulas": [{"formula": "MnRu", "space_group": "Pm-3m", "share_of_atoms": 0.5, "formation_energy_eV_per_atom": -0.122, "structure_is_by_analogy": true}, {"formula": "Mg3Ru2", "space_group": "P4_132", "share_of_atoms": 0.417, "formation_energy_eV_per_atom": -0.138, "structure_is_from": "the Materials Project"}, {"formula": "Ru", "share_of_atoms": 0.083}], "energy_above_that_mixture_meV_per_atom": 102}, "structure": {"cell": {"a": 2.988, "c": 6.323}, "sites": [["Mg", "1a", 0, 0, 0], ["Mn", "1b", 0, 0, 0.5], ["Ru", "2h", 0.5, 0.5, 0.2739]], "relaxed_in": "r²SCAN", "before_relaxation": {"source": "a calculated one from the Alexandria database", "space_group": "P4/mmm", "cell": {"a": 2.994, "c": 6.332}, "sites": [["Mg", "1a", 0, 0, 0], ["Mn", "1b", 0, 0, 0.5], ["Ru", "2h", 0.5, 0.5, 0.2755]]}}, "notes_on_the_results": {"notes": ["Another structure of this formula, one built by analogy with a form of MgVRu₂, in space group Fm-3m, lies 59 meV per atom above the crystal."]}, "run_times": {"relaxation_and_ground_state": ["The learned potential PET-OMat, first guess at the structure, which DFT may not use (4 atoms): 8 s on 4 vCPUs (Intel Xeon).", "r²SCAN single point, 2 runs (4 atoms, spin-polarised): 11 s (192 k-points) and 23 s (810 k-points, light settings) on 4 vCPUs (Intel Xeon).", "r²SCAN relaxation (4 atoms, 648 k-points, spin-polarised, 6 steps): 19 s on 4 vCPUs (Intel Xeon).", "r²SCAN relaxation, 3 runs (spin-polarised): from 9 s (8 atoms, 360 k-points, 5 steps) to 50 s (8 atoms, 1,944 k-points, 4 steps) on 16 vCPUs, summing to 82 s.", "r²SCAN single point, 9 runs (spin-polarised, light settings): from 10 s (4 atoms, 800 k-points) to 37 s (8 atoms, 400 k-points) on 4 vCPUs (Intel Xeon), summing to 2.5 min.", "r²SCAN single point, 3 runs (spin-polarised): from 19 s to 38 s (both of those: 8 atoms, 1,944 k-points) on 16 vCPUs (Intel Xeon), summing to 84 s.", "r²SCAN single point with band energies (8 atoms, 1,944 k-points, bands at 207 k-points, spin-polarised): 31 s on 16 vCPUs (Intel Xeon).", "Together these used 67 vCPU-minutes."]}}